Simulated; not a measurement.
{"formula": "CuMn2S4", "space_group": "Fd-3m", "property": "orbital make-up of the electronic states", "method": {"name": "r²SCAN, with Löwdin's projections of the states", "program": "our DFT code", "known_error": "In our tests on 61 crystals, our DFT code and VASP agreed within 0.05 eV on a centre and 1 point on a share nine times in ten, but another choice of orbitals often changes a share by 10 to 60% of itself, and typically moves a centre by 0.1 eV, or by 0.3 for an early metal's d and 0.7 for a metal's p."}, "notes": ["Our DFT code projects the states on free atoms' orbitals, made orthogonal by Löwdin's method, and our own script averages over energy, so counts and shares are approximate.", "A shell's centre is the mean energy of the middle 80% of its filled states, over all its element's atoms, and its marks are the means around their 10% and 90% points. Its count includes its share of the bonds, so a formally empty shell has one too.", "Energies are from the Fermi level, and states are counted down to −12 eV, or −17 for S 3p. A shell may have gaps between its marks, so its centre is a mean and needn't be a level. Weight in a distant band can pull a mark far out, and the centre too.", "Densities of states are of both spins, and are converged to about 5%, except beside narrow peaks and in dips. Those at the Fermi level are averaged over about 0.1 eV, so beside a steep edge they take in its tail.", "The rest of the states lies in shells that aren't named, such as most elements' outer s, or in no orbital, as between the atoms. Most metals' empty p shells aren't projected on, so their neighbours' counts and shares take in part of that weight.", "The remaining notes are on the crystal's structure and ground state.", "Without a U, r²SCAN can turn an insulating sulfide or selenide with moments into a metal, as r²SCAN did GaV₄S₈ in our tests, though most such metals had no gap in HSE06 either.", "r²SCAN can give a metal moments that are too large, or that the real one lacks, and can choose the wrong order."], "values": {"filled_shells": {"Cu 3d": {"electrons_per_atom": 9.6, "centre_eV": -2.65, "lower_mark_eV": -4.5, "upper_mark_eV": -1.4}, "Mn 3d": {"electrons_per_atom": 5.2, "centre_eV": -3.82, "lower_mark_eV": -5.4, "upper_mark_eV": -1.9}, "S 3p": {"electrons_per_atom": 4.8, "centre_eV": -3.93, "lower_mark_eV": -6.0, "upper_mark_eV": -1.3}}, "states_at_the_fermi_level_per_eV_per_atom": 0.37, "mean_states_per_eV_per_atom_in_ranges_from_the_fermi_level": {"−1.5 to 0 eV": 0.39, "−0.3 to 0 eV": 0.33, "0 to 0.3 eV": 0.41, "0 to 1.5 eV": 0.53}, "shares_at_the_fermi_level_percent": {"S 3p": 54, "Mn 3d": 32, "Cu 3d": 7, "the rest": 6}, "states_at_the_fermi_level_per_eV_per_atom_of_its_element": {"Cu 3d": 0.19, "Mn 3d": 0.43, "S 3p": 0.35}}, "structure": {"origin_choice": 2, "cell": {"a": 9.895}, "sites": [["Cu", "8a", 0.125, 0.125, 0.125], ["Mn", "16d", 0.5, 0.5, 0.5], ["S", "32e", 0.2568, 0.2568, 0.2568]], "relaxed_in": "r²SCAN", "starting_structure": "a calculated one, made by putting other elements into a structure from the Materials Project or the Crystallography Open Database and relaxing it with the learned potential PET-OMat"}, "ground_state": {"method": "r²SCAN", "program": "our DFT code", "energy_above_hull_meV_per_atom": 0, "magnetic_order": "ferromagnetic"}, "notes_on_the_results": {"notes": ["Within 1.5 eV of the Fermi level the density of states, per eV and atom and averaged over about 0.1 eV, is highest (0.90) at the lower end of that range. Within 1.5 eV of the Fermi level it is lowest (0.24) at −0.60 eV."]}, "run_times": {"this_property": ["Our DFT code, r²SCAN single point with density of states (14 atoms, 6×6×6 k-mesh, 12×12×12 k-mesh for the density of states, spin-polarised): 31 s on 16 vCPUs (AMD EPYC)."]}}